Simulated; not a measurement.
{"formula": "SnIrS3", "space_group": "P2_1/m", "property": "electric field gradients and quadrupole couplings", "method": {"name": "r²SCAN+rVV10", "program": "dft", "known_error": "These runs use's own PAW data, which differ from the ground state's."}, "notes": ["The gradients are for atoms at rest. Vzz is the tensor's principal value of largest size. A coupling is the size of eQVzz/h, for the isotope's tabulated quadrupole moment Q (Stone, IAEA, INDC(NDS)-0833, 2021). A site's number counts its element's sites in the structure's order.", "Spin–orbit coupling is left out, which can move the gradients at and beside Sn and Ir. In our tests it moved some heavy elements' by next to nothing, and Bi's in Bi₂Se₃ by over half."], "caution": "Some of these results are doubtful; see the notes after them.", "structure": {"cell": {"a": 6.396, "b": 3.649, "c": 8.635, "beta": 91.84}, "sites": [["Sn", "2e", 0.0813, 0.25, 0.2036], ["Ir", "2e", 0.4193, 0.25, 0.8257], ["S", "2e", 0.1149, 0.25, 0.6598], ["S", "2e", 0.4474, 0.25, 0.3202], ["S", "2e", 0.6986, 0.25, 0.0176]], "relaxed_in": "r²SCAN+rVV10", "starting_structure": "a calculated one from the Alexandria database"}, "values": {"sites": {"Sn": {"Vzz_1e21_V_per_m2": -4.83, "asymmetry": 0.36}, "Ir": {"Vzz_1e21_V_per_m2": 9.94, "asymmetry": 0.29, "Vzz_axis": "at 47° to its shortest bond (to S)", "isotope": "191Ir", "quadrupole_coupling_size_MHz": 196, "highest_NQR_line_MHz": 99.4}, "S1": {"Vzz_1e21_V_per_m2": 3.97, "asymmetry": 0.9, "isotope": "33S", "quadrupole_coupling_size_MHz": 6.67, "highest_NQR_line_MHz": 3.76}, "S2": {"Vzz_1e21_V_per_m2": -7.0, "asymmetry": 0.1, "isotope": "33S", "quadrupole_coupling_size_MHz": 11.8, "highest_NQR_line_MHz": 5.89}, "S3": {"Vzz_1e21_V_per_m2": 1.67, "asymmetry": 0.03, "isotope": "33S", "quadrupole_coupling_size_MHz": 2.8, "highest_NQR_line_MHz": 1.4}}}, "ground_state": {"method": "r²SCAN+rVV10", "program": "dft", "energy_above_hull_meV_per_atom": 120, "magnetic_order": "none"}, "notes_on_the_results": {"notes": ["By Löwdin's projections in the DFT code, Ir's d orbitals hold 7.84 electrons, and dxy + dx²−y² − (dxz + dyz)/2 − dz² is −0.02, with z along the axis of Vzz. These counts move charge from anions to cations, so they compare only between sites with like neighbours, and to about 0.03 electron. A positive imbalance makes Vzz more positive, but uneven p orbitals, which aren't counted, often outweigh it.", "The gradient at Ir is less sure than the known error says.", "At Sn, S1, S2 and S3, a coarser mesh of k-points may change the gradient by up to a quarter, or by 0.04 × 10²¹ V/m² where it is small.", "Where the asymmetry is near 1, Vzz's sign and axis say little."]}, "run_times": {"this_property": ["r²SCAN+rVV10 single point with electric field gradients (10 atoms, 2,016 k-points): 25 s on 16 vCPUs (Intel Xeon).", "r²SCAN+rVV10 single point with electric field gradients on a coarser k-mesh as a check (10 atoms, 900 k-points): 2.3 min on 4 vCPUs (Intel Xeon).", "r²SCAN+rVV10 single point (10 atoms, 432 k-points): 14 s on 16 vCPUs (AMD EPYC).", "Together these used 20 vCPU-minutes."]}}